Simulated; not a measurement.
{"formula": "PrTe2Se", "space_group": "Cmcm", "property": "one free layer's structure and bands, and the energy to peel it off the crystal", "method": {"name": "r²SCAN+rVV10", "program": "our DFT code", "known_error": "In our tests its exfoliation energies lay within the wide scatter of measurements for three crystals and 35% under the one measurement for a fourth, and of gapless layers only graphene has been compared, whose work function it put 0.3 eV too low."}, "notes": ["The layer's values leave out spin–orbit coupling.", "The shortest contact between the crystal's layers is Te–Te.", "The layer was relaxed with about 14 Å of vacuum between its images, keeping its symmetry, and wasn't tested for distortions or unstable vibrations. Its cell is converged to about 0.3% by its stress, with any steps made between relaxations in fixed cells.", "The space group and the ground state are the bulk crystal's, as are the sizes of the errors in the later notes, though their warnings about the method hold for the layer too.", "The remaining notes are on the crystal's structure and ground state.", "Pr is calculated as trivalent, with its 4f electrons held in the core, so their moment and levels are left out. Its PAW file is pslibrary's, regenerated with an added f projector that was set by agreement with VASP.", "The ground state's values with spin–orbit coupling are our DFT code's without it, plus the changes that VASP finds in r²SCAN, since our DFT code can't add it with our PAW files that hold 4f electrons in the core."], "caution": "The crystal's structure or ground state is in some doubt; see the notes after the results.", "values": {"exfoliation_energy_meV_per_Å2": 23.8, "exfoliation_energy_meV_per_atom": 55, "layer_band_gap_eV": 0.0, "layer_states_at_fermi_level_per_eV_per_atom": 0.16, "layer_work_function_eV": 4.89, "layer_magnetic_order_without_4f_moments": "none", "layer_thickness_between_outermost_nuclei_Å": 9.03, "layer_strain_when_freed_percent": {"least": -0.2, "greatest": 0.2}, "layer_spacing_in_the_crystal_Å": 12.81, "shortest_contact_between_layers_Å": 4.33}, "structure": {"free_layer": {"layer_group_in_its_standard_setting": "p4/nmm", "cell": {"a": 4.288, "b": 4.288, "gamma": 90.0}, "columns": ["element", "x", "y", "height_Å"], "atoms": [["Pr", 0.0, 0.0, -1.854], ["Pr", 0.5, 0.5, 1.854], ["Te", 0.0, 0.5, -4.513], ["Te", 0.5, 0.0, -4.513], ["Te", 0.0, 0.5, 4.513], ["Te", 0.5, 0.0, 4.513], ["Se", 0.5, 0.5, -1.163], ["Se", 0.0, 0.0, 1.163]], "relaxed_in": "r²SCAN+rVV10"}, "bulk_crystal": {"cell": {"a": 4.296, "b": 25.612, "c": 4.281}, "sites": [["Pr", "4c", 0, 0.1776, 0.25], ["Te", "4c", 0, 0.5737, 0.25], ["Te", "4c", 0, 0.9265, 0.25], ["Se", "4c", 0, 0.2954, 0.25]], "relaxed_in": "r²SCAN+rVV10", "starting_structure": "a calculated one from the Materials Project"}}, "ground_state": {"method": "r²SCAN+rVV10", "program": "our DFT code", "energy_above_hull_meV_per_atom": 5, "magnetic_order_without_4f_moments": "none"}, "notes_on_the_results": {"notes": ["The remaining notes are on the crystal's structure and ground state.", "The crystal lies 5 meV per atom above another structure of this formula, one from Alexandria in space group Cmcm too, with much the same sites.", "The lower structure of this formula is probably the crystal itself, calculated on other k-points, so the energy above the hull may be only their error."]}, "run_times": {"this_property": ["Our DFT code, r²SCAN+rVV10 single point, 5 runs (8 atoms): from 16 s (169 k-points, spin-polarised, cell with vacuum) to 44 s (1,014 k-points) on 16 vCPUs (AMD EPYC), summing to 2.1 min.", "Our DFT code, r²SCAN+rVV10 single point, 2 runs (8 atoms, 169 k-points, cell with vacuum): 16 to 27 s each on 4 vCPUs (AMD EPYC).", "Our DFT code, r²SCAN+rVV10 relaxation in a fixed cell, 2 runs (8 atoms, 169 k-points, cell with vacuum, 4 steps): 11 to 14 s each on 16 vCPUs (AMD EPYC).", "Our DFT code, r²SCAN+rVV10 single point with band energies (8 atoms, 169 k-points, bands at 75 k-points, cell with vacuum): 13 s on 16 vCPUs (AMD EPYC).", "Together these used 46 vCPU-minutes."]}}